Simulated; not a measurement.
{"formula": "BaLa2H8", "space_group": "Immm", "property": "relaxed structure and formation energy", "method": {"name": "r²SCAN", "program": "dft", "known_error": "On compounds other than oxides and halides in our tests, it missed measured formation enthalpies by 0.06 eV per atom and volumes by 1.6% on average. Its competing phases and elements may have used any of our builds. Put on one zero, their energies agreed within 0.13 meV per atom in nine of ten, but about one magnetic run in fifty ended in another state."}, "notes": ["A learned potential took the relaxation's first steps, and DFT finished it. No distortion of lower symmetry was looked for, except any that an order of spins or orbitals brings, so the crystal may be unstable against one.", "The hull is built from a list of measured and predicted phases of these elements, in the same method. Most of those were relaxed by a learned potential and then loosely by DFT, which in a few left the potential's cell as it was.", "The formation energy leaves out zero-point energy, which matters with so much hydrogen.", "A label such as H1 counts that element's sites, in the structure's order.", "The formation energy is relative to bcc Ba, double hcp La and H₂ molecules.", "Our list of phases has no other structure of this formula, so none was compared.", "The gap in r²SCAN is typically 20 to 30% too narrow, by our tests."], "structure": {"cell": {"a": 4.014, "b": 5.908, "c": 12.131}, "sites": [["Ba", "2a", 0, 0, 0], ["La", "4i", 0, 0, 0.3192], ["H", "4h", 0, 0.1957, 0.5], ["H", "4j", 0.5, 0, 0.1769], ["H", "8l", 0, 0.2806, 0.1647]], "relaxed_in": "r²SCAN", "before_relaxation": {"source": "a calculated one from the Alexandria database", "space_group": "Immm", "cell": {"a": 4.009, "b": 5.834, "c": 12.107}, "sites": [["Ba", "2a", 0, 0, 0], ["La", "4i", 0, 0, 0.3192], ["H", "4h", 0, 0.1953, 0.5], ["H", "4j", 0.5, 0, 0.1775], ["H", "8l", 0, 0.2803, 0.1657]]}}, "values": {"formation_energy_eV_per_atom": -0.663, "energy_above_hull_meV_per_atom": 7, "cohesive_energy_eV_per_atom": 3.26, "band_gap_eV": 1.91, "gap_is_direct": false, "least_direct_gap_eV": 2.6, "density_g_per_cm3": 4.89, "volume_Å3_per_atom": 13.08, "magnetic_order": "none", "dimensions_of_bonding": 3, "is_polar": false, "nearest_neighbours_Å": {"H–H": 2.31, "La–H": 2.4, "Ba–H": 2.6}, "neighbours": {"Ba": "12 H (4 at 2.60, 4 at 2.69 and 4 at 2.94 Å) [BaH₁₂ cuboctahedron]", "La": "12 H at 2.40 to 2.95 Å [distorted LaH₁₂ anticuboctahedron]", "H1": "1 H at 2.31 Å, 2 La at 2.48 Å and 2 Ba at 2.69 Å", "H2": "2 H at 2.32 Å (68° apart), 4 La (2 at 2.65 and 2 at 2.95 Å) and 2 Ba at 2.94 Å", "H3": "1 H at 2.32 Å, 3 La (2 at 2.40 and 1 at 2.50 Å) and 1 Ba at 2.60 Å"}, "shortest_distances_of_other_pairs_Å": {"Ba–La": 3.87, "La–La": 3.95}, "lowest_mixture_of_other_formulas": [{"formula": "LaH3", "space_group": "P6_3cm", "share_of_atoms": 0.727, "formation_energy_eV_per_atom": -0.683, "structure_is_by_analogy": true}, {"formula": "BaH2", "space_group": "Pnma", "share_of_atoms": 0.273, "formation_energy_eV_per_atom": -0.637, "structure_is_from": "the Materials Project"}], "energy_above_that_mixture_meV_per_atom": 7}, "notes_on_the_results": {"notes": ["Through its 12 H, Ba shares faces with 2 Ba and 10 La, and corners with 4 La. Through its 12 H, La shares faces with 5 Ba and 6 La, an edge with 1 La, and corners with 2 Ba and 2 La.", "The relaxed crystal is itself among the listed phases, one from Alexandria.", "No moments survive from a start with parallel spins.", "The band gap is indirect, from a point near k = (0, 0.17, 1) to the zone-boundary point k = (0.5, 0, 0.5). The least direct gap lies at a point near k = (0, 0.29, 0.79). Here k is in the reciprocal axes of the conventional cell."]}, "run_times": {"relaxation_and_ground_state": ["The learned potential PET-MAD, first guess at the structure, which DFT may not use (11 atoms): 14 s on 4 vCPUs (AMD EPYC).", "r²SCAN single point, 2 runs (11 atoms): 7 s (64 k-points, spin-polarised) and 8 s (243 k-points) on 4 vCPUs (Intel Xeon).", "r²SCAN relaxation (11 atoms, 64 k-points, 5 steps): 9 s on 4 vCPUs (Intel Xeon).", "r²SCAN single point with band energies, 3 runs (11 atoms, 64 k-points): from 6 s (bands at 30 k-points) to 8 s (bands at 42 k-points) on 4 vCPUs, summing to 21 s.", "Together these used 3.9 vCPU-minutes."]}}